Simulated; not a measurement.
{"formula": "LaAgGa2", "space_group": "Cmcm", "property": "Bader charges", "method": {"name": "r²SCAN, with Bader's analysis of the density", "program": "our DFT code", "known_error": "In our tests on over 100 crystals, our DFT code's and VASP's mean charges of an element differed by 0.01 e in the median, and by about 0.3 e at most, in perchlorates, where our DFT code's match a calculation with all the electrons."}, "notes": ["A Bader charge is not an oxidation state: in a salt it's usually smaller, and in an alloy it also counts how the atoms share the space.", "Our own script averages the atoms' charges, and gives any maximum of the density on a bond between two like atoms of a non-metal or metalloid to those atoms.", "Electrons between the atoms, as in an electride, count as an atom's unless the density has a maximum there."], "caution": "The crystal's structure or ground state is in some doubt; see the notes after the results.", "structure": {"cell": {"a": 4.798, "b": 10.636, "c": 6.713}, "sites": [["La", "4c", 0, 0.1082, 0.25], ["Ag", "4c", 0, 0.8038, 0.25], ["Ga", "8f", 0, 0.386, 0.0574]], "relaxed_in": "r²SCAN", "starting_structure": "a calculated one from the Alexandria database"}, "values": {"mean_charges_e": {"La": 1.43, "Ag": -0.62, "Ga": -0.41}, "mean_basin_volumes_Å3": {"La": 22.6, "Ag": 22.1, "Ga": 20.5}}, "ground_state": {"method": "r²SCAN", "program": "our DFT code", "energy_above_hull_meV_per_atom": 75, "magnetic_order": "none"}, "notes_on_the_results": {"notes": ["The remaining notes are on the crystal's structure and ground state.", "Another structure of this formula, one built by analogy with a form of TbAgGa₂, in space group Pnma, lies 37 meV per atom below the crystal."]}, "run_times": {"this_property": ["Our DFT code, r²SCAN single point with Bader charges (8 atoms, 576 k-points): 52 s on 4 vCPUs (Intel Xeon)."]}}